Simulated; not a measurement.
{"formula": "RuO2", "space_group": "Pbcn", "property": "band gap", "method": {"name": "HSE06, without phonons or spin–orbit coupling", "program": "dft", "known_error": "In our one test on a magnet of a 4d or 5d metal HSE06's gap was about 2 eV wider than the measured one, and in 44 magnetic insulators of 3d metals it missed by 0.7 eV on average."}, "notes": ["HSE06's band edges were sought on its k-mesh, at points where the ground state's bands lie at or near their edges, and where its own levels pointed to a narrower gap. So a place that symmetry doesn't fix is usually taken from those bands, and is only rough.", "An atomic sphere holds only a third to three quarters of a 4d or 5d ion's spin.", "Coordinates of k are in the reciprocal axes of the conventional cell.", "The remaining notes are on the crystal's structure and ground state.", "Without a U, r²SCAN can turn an insulating oxide or halide with moments into a metal.", "r²SCAN can give a metal moments that are too large, or that the real one lacks, and can choose the wrong order."], "caution": "Some of these results are doubtful; see the notes after them.", "structure": {"cell": {"a": 4.349, "b": 5.575, "c": 5.119}, "sites": [["Ru", "4c", 0, 0.1442, 0.25], ["O", "8d", 0.2375, 0.1155, 0.5819]], "relaxed_in": "r²SCAN", "starting_structure": "a calculated one from the Open Quantum Materials Database"}, "values": {"band_gap_eV": 0.88, "gap_type": "indirect, but nearly direct", "valence_top_at": "near k = (0.42, 0.35, 0)", "conduction_bottom_at": "zone-boundary point k = (0.5, 0.5, 0)", "least_direct_gap_eV": 0.9, "least_direct_gap_at": "near k = (0.44, 0.34, 0)", "sizes_of_the_largest_moments_within_atomic_spheres_μB": {"Ru": 1.1}}, "measured": ["Measured on RuO2 (rutile, P42/mnm): band gap 0 eV (metallic, no gap).", "Measured on RuO2 (P42/mnm): band gap 0 eV (a metal, no gap).", "Measured on RuO2 (phase not stated): band gap 0 eV (metallic, no gap)."], "ground_state": {"method": "r²SCAN", "program": "dft", "energy_above_hull_meV_per_atom": 49, "band_gap_eV": 0.0, "magnetic_order": "antiferromagnetic"}, "notes_on_the_results": {"notes": ["At their nearest, the two edges' k-points lie 0.20 Å⁻¹ apart.", "HSE06's state is the lower of two that were found with the d or f orbitals filled differently, by 13 meV per atom.", "HSE06 can hold up moments and open a false gap in a compound of a 4d or 5d metal that is really a metal, as many ruthenates and molybdates are.", "The structure was relaxed as a metal's, since r²SCAN leaves it no gap.", "The remaining notes are on the crystal's structure and ground state.", "The crystal lies 49 meV per atom above another structure of this formula, a measured one (COD 9007541) in space group P4_2/mnm.", "The ground state leaves out spin–orbit coupling, which is strong on Ru, and can change or remove the moments, and with them the order and any gap."]}, "run_times": {"this_property": ["HSE06 single point with band energies, 6 runs (12 atoms, 108 k-points, spin-polarised): from 65 s (bands at 15 k-points) to 90 s (bands at 7 k-points) on 16 vCPUs, summing to 7.8 min.", "PBEsol+U single point, 5 runs (12 atoms, 24 k-points, spin-polarised): 8 to 88 s each on 4 vCPUs (AMD EPYC), summing to 2.2 min.", "PBEsol+U search for the lowest filling of the orbitals (12 atoms, 24 k-points, spin-polarised, light settings): 2.8 min on 4 vCPUs (AMD EPYC).", "PBEsol+U single point (12 atoms, 24 k-points, spin-polarised): 10 s on 4 vCPUs (AMD EPYC).", "Together these used 2.4 vCPU-hours."]}}